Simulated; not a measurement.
{"formula": "Rb3AcNp2Te6", "space_group": "C2/m", "property": "effective masses", "method": {"name": "r²SCAN+rVV10 without spin–orbit coupling or phonons, as the bare bands' conductivity masses, averaged over each edge's carriers at 300 K", "program": "The DFT code and BoltzTraP2 26.3.1", "known_error": "We have no test on magnets or on f bands, whose masses depend strongly on the functional."}, "notes": ["A carrier's mass is the harmonic mean over directions.", "The distance to the next band is the least at one k-point, among the states within 0.1 eV of the edge.", "A density-of-states mass is that of one band with both spins which would hold as many carriers.", "The moments are held in their order, which a real crystal may have lost at 300 K. Another order, even of nearly the same energy, can halve or double a heavy mass.", "In reality an actinide's 5f bands are much changed by spin–orbit coupling and by correlation, which are left out, so the figures for any edge that is made of them are only a rough guide.", "Coordinates of k are in the reciprocal axes of the conventional cell.", "The remaining notes are on the crystal's structure and ground state.", "A partly filled 5f shell has several states in r²SCAN, and a calculation can end in one that is up to 0.1 eV per atom above the lowest, with another gap and another ranking of the magnetic orders.", "The ground state's moments on neptunium are the spins alone, without the orbital moments that spin–orbit coupling brings. The real moments on neptunium, and their order, may be quite different, or they may vanish.", "Spin–orbit coupling, which is left out, splits the 5f bands of neptunium, and may change the band gap markedly.", "With moments on an open 5f shell, the gap in r²SCAN+rVV10 was typically one to two thirds of HSE06's in our tests, both without spin–orbit coupling, which may narrow them.", "r²SCAN+rVV10 can choose the wrong magnetic order, or give one to a crystal that really has none."], "caution": "The crystal's structure or ground state is in some doubt; see the notes after the results.", "structure": {"cell": {"a": 8.119, "b": 14.094, "c": 8.865, "beta": 107.95}, "sites": [["Rb", "2a", 0, 0, 0], ["Rb", "4g", 0, 0.3369, 0], ["Ac", "2d", 0, 0.5, 0.5], ["Np", "4h", 0, 0.1673, 0.5], ["Te", "4i", 0.2234, 0, 0.7085], ["Te", "8j", 0.243, 0.3275, 0.7103]], "relaxed_in": "r²SCAN+rVV10", "starting_structure": "a calculated one from the Alexandria database"}, "values": {"electron_mass_mₑ": 0.55, "electron_masses_by_direction_mₑ": {"along b": 0.38, "at 3° from the normal to the bc plane": 0.61, "at 3° from c": 0.83}, "electron_density_of_states_mass_mₑ": 0.84, "effective_density_of_conduction_states_at_300_K_per_cm3": 1.9e+19, "conduction_bottom_at": "zone-boundary point k = (0, 1, 0)", "distance_to_the_next_conduction_band_of_its_spin_eV": 0.08, "distance_to_the_conduction_bottom_of_the_other_spin_eV": 0.3, "hole_mass_mₑ": 0.92, "hole_masses_by_direction_mₑ": {"at 13° from a": 0.43, "at 13° from the normal to the ab plane": 2.0, "along b": 2.2}, "hole_density_of_states_mass_mₑ": 0.68, "effective_density_of_valence_states_at_300_K_per_cm3": 1.4e+19, "valence_top_at": "Γ", "distance_to_the_next_valence_band_of_its_spin_eV": 0.09, "distance_to_the_valence_top_of_the_other_spin_eV": 0.91}, "ground_state": {"method": "r²SCAN+rVV10", "program": "dft", "energy_above_hull_meV_per_atom": 5, "magnetic_order": "ferromagnetic", "kind_of_order_is_decided_in_this_method": false}, "notes_on_the_results": {"notes": ["The remaining notes are on the crystal's structure and ground state.", "The magnetic order is undecided, since the states that were compared may fill their orbitals differently.", "The gap depends on the magnetic order: on the k-points of the final runs in r²SCAN+rVV10, an order with opposed spins at +2.2 meV per Np has a gap about 0.3 eV wider than the given order's."]}, "run_times": {"this_property": ["r²SCAN+rVV10 single point with band energies, 3 runs (12 atoms, 128 k-points, bands at 38 k-points, spin-polarised): 47 s to 18 min each on 16 vCPUs, summing to 22 min.", "r²SCAN+rVV10 single point with band energies, 5 runs (12 atoms, 128 k-points, spin-polarised): from 8.6 min (bands at 259 k-points) to 14 min (bands at 320 k-points) on 32 vCPUs (Intel Xeon), summing to 54 min.", "BoltzTraP2, band interpolation and Boltzmann transport (12 atoms, 11 bands, 774 irreducible k-points): 15 s on 4 vCPUs (AMD EPYC).", "Together these used 35 vCPU-hours."]}}